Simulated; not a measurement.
{"property": "formation energy and charge levels of a defect in a 2D semiconductor or insulator", "host": "monolayer WS₂ (2H)", "formula": "WS2", "defect": "Nb on a site of S", "symbol": "Nb_S", "series": ["Atoms on a site of S, in monolayer WS₂, with what is put in changing", "Monolayers with Nb on the site of an anion, with the host changing"], "method": "Plane-wave PAW DFT in our DFT code, on a free-standing monolayer that repeats only in its plane, with no symmetry and no vibrations. r²SCAN+rVV10 made 75 rough relaxations in a cell of 48 sites at one k-point, from different sites, remade bonds, random moves and net spins, and from the lowest neutral shapes among 120 relaxations in the learned potential PET-MAD and in another. r²SCAN+rVV10 relaxed the lowest few at each charge in the main cell of 108 sites at Γ, and HSE06, which has no dispersion here, relaxed the lowest few of those, and each charge's shape at the next. r²SCAN+rVV10 also tried HSE06's lowest. rev-vdW-DF2 relaxed only r²SCAN+rVV10's lowest, or failing that HSE06's. Each of these three functionals has its own lattice, which is held. Forces were brought under 0.025 eV/Å. The charges from −2 to +2 were tried. The screened hybrid is a single point on HSE06's structure. It is r²SCAN with a share of exact exchange that follows the sheet's calculated screening, from 7% at short range to 100% at long range. Spin–orbit coupling is only in the values that name it, which are single points with any moment along the normal. Each listed charge's lowest state in the main cell was tested by our DFT code's search for lower electronic states. A charged cell is corrected to a lone defect by our own form of the dielectric-slab correction (after Komsa and others, Phys. Rev. X 4, 031044), with r²SCAN+rVV10's static polarisabilities and the far atoms' potentials. The large cell has 243 sites.", "lab_check_and_known_error": "This kind missed its lab check for levels, sites and ionisation energies, and passed it for the type of doping. The levels were measured by tunnelling in Mo and W dichalcogenides on substrates, while these sheets are free, and are themselves uncertain by 0.1 to 0.35 eV. With spin–orbit shifts added, HSE06's one-electron levels missed 21 measured depths by 0.30 eV on average (14% of the gap, against a mark of 10%), mostly by being shallower, and ordered 87% of clearly different pairs rightly. Its charge transition levels missed 12 by 0.29 eV (15%), the screened hybrid's by 0.27 (14%), and both ordered only 55% rightly. HSE06 had the measured type of doping in 24 of 26 cases, and the site, shape or spin in 10 of 14, some of them measured on thicker crystals, and two hosts' ionisation energies missed by 3% on average. Before doubtful measurements were set aside those were 25 of 29, 10 of 15 and, for three hosts, 6%. No formation energy was checked against a measurement. In r²SCAN+rVV10, and mostly in Mo and W dichalcogenides, a cell about twice as large moved formation energies and levels by 0.02 eV on average (under 1% of the mean energy or gap), though a shallow carrier's can move by 0.2. In that functional VASP repeated 49 formation energies to 0.02 eV on average (0.7% of their mean size), and 99 levels to under 0.01 eV (0.3% of the gap). In 59 cases from across this kind, a search with three times the starts found an HSE06 state that was over 0.1 eV lower (4% of a typical gap) at 10 of 195 charges, by up to 0.85 eV, though at none in a Mo or W dichalcogenide.", "definitions": "A defect counts as named while its guests stay near their sites and no other atom leaves its own by most of a bond. Other defects of the same atoms, such as swaps, weren't searched in full. Charge transition levels are thermodynamic, between the lowest shapes and spins found at each charge, and include the weakly screened energy of charging a sheet in vacuum. Of the band gaps, only the screened hybrid's and G₀W₀'s have that energy too, so a level just beyond another method's edge (a negative depth) can be inside a free sheet's gap. The screened hybrid's depths can be a few tenths of an eV too large, as its gap is mostly wider than G₀W₀'s and lacks spin–orbit coupling. A substrate or a dielectric would narrow the gap, and make donors and acceptors shallower. A carrier spreads over the cell if its mean weight on the outer half of the atoms is over 60% of that on all. A charge that is only such a carrier isn't counted, and a method that doesn't hold a charge has no value for its levels. A defect that is positive at mid-gap acts as a donor, and one that is negative as an acceptor, while a neutral one may still be a deep trap. There two charges are given where a level lies within 0.1 eV, and a neutral defect's spread carrier counts as given up. The screening length is 2π times the in-plane polarisability. One-electron levels are Kohn–Sham eigenvalues above that method's valence band, aligned by the far atoms with no charge correction. They're among the ten bands on either side of the last filled one, less those that spread over the cell. Without spin or spin–orbit coupling each holds two electrons. HSE06's solid reservoirs have r²SCAN+rVV10's cells, which are scaled to its own minimum unless they hold layers, chains or molecules. In a limit that is rich in one of the host's elements, the monolayer sets the other's, and no further compound is considered. A method in which the monolayer is unstable against its elements has no such limits. Heights count from the bent sheet, and nearest atoms are in Å from the defect's middle, with z along the normal. Moments are Hirshfeld's. A small v is a vacancy.", "notes": ["In r²SCAN+rVV10 the level to the charge +2 lies well inside the valence band, and isn't listed.", "At the charge -2, HSE06 didn't hold a further electron at the defect."], "host_values": {"lattice_constants_Å": {"HSE06": [3.159], "r²SCAN+rVV10": [3.17], "rev-vdW-DF2": [3.173]}, "bonds_in_HSE06_Å": {"W–S": [2.4]}, "band_gap_eV": {"HSE06": 2.36, "screened hybrid": 2.93, "r²SCAN+rVV10": 1.97, "rev-vdW-DF2": 1.86, "r²SCAN+rVV10 with spin–orbit coupling": 1.71, "G₀W₀ from r²SCAN, on HSE06's structure": 2.7}, "valence_band_from_the_vacuum_eV": {"HSE06": -6.11, "screened hybrid": -6.43, "r²SCAN+rVV10": -5.95, "rev-vdW-DF2": -5.93, "r²SCAN+rVV10 with spin–orbit coupling": -5.72}, "static_screening_length_in_r²SCAN+rVV10_Å": 37.7, "formation_energy_eV_per_formula_unit": {"HSE06": -2.74, "r²SCAN+rVV10": -2.55, "rev-vdW-DF2": -2.49}}, "formation_energy_when_neutral_eV": {"from bcc Nb and α-S": {"HSE06": 4.42, "r²SCAN+rVV10": 4.6, "rev-vdW-DF2": 4.68, "r²SCAN+rVV10 in the large cell": 4.59}, "on the two limits": "They are lower bounds, since a guest's own compounds with the host's elements may form first, which can raise them by several eV.", "W-rich, with Nb from bcc Nb": {"HSE06": 3.05, "r²SCAN+rVV10": 3.32, "rev-vdW-DF2": 3.43}, "S-rich, with Nb from bcc Nb": {"HSE06": 4.42, "r²SCAN+rVV10": 4.6, "rev-vdW-DF2": 4.68}}, "charge_with_the_Fermi_level_at_mid_gap": {"HSE06": "0", "screened hybrid": "0", "r²SCAN+rVV10": "0", "rev-vdW-DF2": "0"}, "charges_stable_within_the_gap": {"HSE06": [1, 0], "screened hybrid": [1, 0, -1]}, "charge_transition_levels": [{"transition": "(+1/0)", "from_the_vacuum_eV": {"HSE06": -5.29, "screened hybrid": -5.32, "r²SCAN+rVV10": -5.29, "rev-vdW-DF2": -5.25, "r²SCAN+rVV10 with spin–orbit coupling": -5.28, "r²SCAN+rVV10 in the large cell": -5.29}, "above_the_valence_band_eV": {"HSE06": 0.83, "screened hybrid": 1.11, "r²SCAN+rVV10": 0.66, "rev-vdW-DF2": 0.68, "r²SCAN+rVV10 with spin–orbit coupling": 0.44, "r²SCAN+rVV10 in the large cell": 0.66}, "below_the_conduction_band_eV": {"HSE06": 1.54, "screened hybrid": 1.82, "r²SCAN+rVV10": 1.31, "rev-vdW-DF2": 1.18, "r²SCAN+rVV10 with spin–orbit coupling": 1.27, "r²SCAN+rVV10 in the large cell": 1.32}}, {"transition": "(0/-1)", "from_the_vacuum_eV": {"HSE06": -3.74, "screened hybrid": -3.78, "r²SCAN+rVV10": -3.83, "rev-vdW-DF2": -3.98, "r²SCAN+rVV10 with spin–orbit coupling": -3.84, "r²SCAN+rVV10 in the large cell": -3.83}, "above_the_valence_band_eV": {"HSE06": 2.37, "screened hybrid": 2.66, "r²SCAN+rVV10": 2.12, "rev-vdW-DF2": 1.95, "r²SCAN+rVV10 with spin–orbit coupling": 1.89, "r²SCAN+rVV10 in the large cell": 2.12}, "below_the_conduction_band_eV": {"HSE06": -0.01, "screened hybrid": 0.27, "r²SCAN+rVV10": -0.15, "rev-vdW-DF2": -0.08, "r²SCAN+rVV10 with spin–orbit coupling": -0.17, "r²SCAN+rVV10 in the large cell": -0.15}}], "agreement_of_the_methods": "HSE06, r²SCAN+rVV10 and rev-vdW-DF2 agree on the sign of the formation energy from the elements, and span 0.26 eV, or 6% of the largest. HSE06, screened hybrid, r²SCAN+rVV10 and rev-vdW-DF2 agree on its charge at mid-gap. From the vacuum, the 4 functionals' (+1/0) levels span 0.07 eV, or 3% of HSE06's gap. From the vacuum, the 4 functionals' (0/-1) levels span 0.24 eV, or 10% of HSE06's gap.", "states": [{"charge": 1, "method": "HSE06", "net_spin_μB": 0, "structure": "One Nb lies 0.28 Å outwards and 0.55 Å sideways from a site of S, with 4 W at 2.57 (×2), 2.90 and 3.59 Å and 4 S at 2.59 (×2) and 3.12 (×2) Å.", "Bader_charges_e": ["Nb +1.00"], "one_electron_levels_in_the_gap_eV": {"HSE06": ["1.81 (×2): empty, 50% on Nb, 27% on W, 24% on S", "2.22: empty, 58% on W, 23% on S, 19% on Nb", "2.34: empty, 37% on Nb, 34% on W, 29% on S"], "r²SCAN+rVV10 with spin–orbit coupling": ["1.04 (×2): empty", "1.11 (×2): empty", "1.54 (×2): empty", "1.64 (×2): empty"]}, "charge_correction_eV": 0.86, "nearest_atoms": ["Nb 0.00 0.00 1.73", "W 1.94 1.13 -0.10", "W 0.47 -1.55 -0.26", "W -1.11 1.19 -0.25", "S -1.06 -2.36 1.50", "S -2.57 0.27 1.50", "S 1.97 2.93 1.50", "S 3.52 0.25 1.50", "S 2.00 -2.37 1.43", "S -1.06 2.93 1.43", "S 0.46 0.28 -1.80", "W -2.68 -1.54 -0.09"]}, {"charge": 0, "method": "HSE06", "net_spin_μB": 1, "structure": "One Nb lies 0.38 Å outwards and 0.39 Å sideways from a site of S, with 4 W at 2.64 (×2), 2.88 and 3.80 Å and 4 S at 2.71 (×2) and 3.10 (×2) Å.", "largest_moments_μB": ["Nb 0.94", "W 0.07", "W -0.06", "W -0.06"], "Bader_charges_e": ["Nb +0.92"], "one_electron_levels_in_the_gap_eV": {"HSE06": ["0.22: up, filled, 58% on W, 27% on S, 16% on Nb", "0.68: up, filled, 63% on Nb, 19% on W, 18% on S", "2.32: up, empty, 40% on W, 31% on Nb, 30% on S", "0.32: down, filled, 54% on W, 26% on S, 19% on Nb"], "r²SCAN+rVV10 with spin–orbit coupling": ["0.13: filled", "0.18: filled", "0.71: filled", "1.58: empty", "1.66: empty"]}, "nearest_atoms": ["Nb 0.00 0.00 1.83", "W 1.84 1.06 -0.11", "W 0.32 -1.62 -0.23", "W -1.24 1.08 -0.23", "S -2.68 0.16 1.47", "S -1.20 -2.41 1.47", "S -1.18 2.84 1.44", "S 1.87 -2.45 1.44", "S 3.40 0.18 1.49", "S 1.86 2.85 1.49", "S 0.34 0.19 -1.78"]}, {"charge": -1, "method": "HSE06", "net_spin_μB": 2, "structure": "One Nb lies 0.43 Å outwards and 0.23 Å sideways from a site of S, with 3 W at 2.63 and 2.79 (×2) Å and 4 S at 2.86 (×2), 3.10 and 3.12 Å.", "largest_moments_μB": ["Nb 1.67", "W -0.11", "W -0.08", "W -0.08", "W 0.08", "W 0.08", "W 0.05"], "Bader_charges_e": ["Nb +0.82"], "one_electron_levels_in_the_gap_eV": {"HSE06": ["0.23: up, filled, 58% on W, 26% on S, 16% on Nb", "0.46: up, filled, 50% on W, 26% on Nb, 24% on S", "1.44: up, filled, 61% on Nb, 20% on S, 19% on W", "1.47: up, filled, 61% on Nb, 20% on S, 19% on W", "0.45: down, filled, 52% on W, 25% on S, 23% on Nb", "0.69: down, filled, 53% on W, 25% on S, 23% on Nb"], "r²SCAN+rVV10 with spin–orbit coupling": ["0.03: filled", "0.22: filled", "0.30: filled", "0.43: filled", "1.27: filled", "1.34: filled"]}, "charge_correction_eV": 0.71, "nearest_atoms": ["Nb 0.00 0.00 1.89", "W 1.55 1.10 -0.15", "W -1.57 1.11 -0.15", "W 0.00 -1.57 -0.22", "S 1.54 -2.37 1.45", "S -1.55 -2.37 1.45", "S 1.52 2.86 1.48", "S -1.54 2.87 1.48", "S 3.07 0.22 1.47", "S -3.08 0.22 1.47", "S -0.01 0.24 -1.75"]}], "run_times": ["r²SCAN+rVV10 single point in our DFT code (48 atoms): 13 s on 4 vCPUs (AMD EPYC).", "r²SCAN+rVV10 rough relaxations of the search, up to eight in turn, in our DFT code, 19 runs (48 atoms): 41 to 4,220 s each on 4 vCPUs (AMD EPYC, Intel Xeon).", "relaxations with a learned potential, and not DFT (48 atoms): 12 s on one shared H100.", "relaxations with the learned potential PET-MAD, and not DFT (48 atoms): 157 s on 16 vCPUs (AMD EPYC).", "r²SCAN+rVV10 single point in our DFT code, 5 runs (108 atoms): 21 to 175 s each on 16 vCPUs (AMD EPYC, Intel Xeon).", "r²SCAN+rVV10 relaxation in our DFT code, 10 runs (108 atoms): 39 to 494 s each on 16 vCPUs (AMD EPYC, Intel Xeon).", "HSE06 single point in our DFT code (108 atoms): 15 s on one H200.", "HSE06 relaxation in our DFT code, 8 runs (108 atoms): 17 to 27 s each on one H100.", "HSE06 search for a lower electronic state in our DFT code, 3 runs (108 atoms): 34 to 59 s each on one H100.", "r²SCAN+rVV10 search for a lower electronic state in our DFT code, 3 runs (108 atoms): 176 to 320 s each on 16 vCPUs (Intel Xeon).", "screened hybrid single point in our DFT code (108 atoms): 20 s on one H200.", "screened hybrid single point with a search for a lower electronic state in our DFT code, 3 runs (108 atoms): 35 to 95 s each on one H100.", "rev-vdW-DF2 single point in our DFT code (108 atoms): 19 s on 16 vCPUs (AMD EPYC).", "rev-vdW-DF2 relaxation with a search for a lower electronic state in our DFT code, 3 runs (108 atoms): 67 to 568 s each on 16 vCPUs (AMD EPYC, Intel Xeon).", "r²SCAN+rVV10 spin–orbit single point in our DFT code (108 atoms): 9 s on one H200.", "r²SCAN+rVV10 spin–orbit single point with a search for a lower electronic state in our DFT code, 3 runs (108 atoms): 15 to 34 s each on one H100.", "r²SCAN+rVV10 single point in our DFT code (243 atoms): 12 s on one H100.", "r²SCAN+rVV10 relaxation in our DFT code, 3 runs (243 atoms): 19 to 27 s each on one H100."]}